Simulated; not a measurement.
{"formula": "SrMnSbF", "space_group": "P4/nmm", "property": "shifts of the vibrations at Γ with pressure", "method": {"name": "harmonic modes at Γ, from force constants by displacements in r²SCAN, in cells with 2% less and more volume, with the shape and atoms relaxed, in the same magnetic order", "program": "The DFT code, with our own scripts for the modes and their slopes", "known_error": "We haven't tested a magnet's slopes against measurement, but in 14 insulators without moments, half of 62 measured slopes, all under 10 cm⁻¹ per GPa, were met within 0.4."}, "notes": ["A Grüneisen parameter is −d ln ν/d ln V, and a slope is that times the frequency over the bulk modulus, both at zero pressure and 0 K.", "In our tests, two codes' Grüneisen parameters differed by up to 0.15 for lines above 170 cm⁻¹, and mostly by up to 0.4 for those from 90 to 150, and none under 90 was compared. For a line near 90 cm⁻¹ that pressure softens fast, they were −5.9 and −4.4.", "Polar modes are taken at their transverse frequencies.", "The values leave out spin–orbit coupling.", "The remaining notes are on the crystal's structure and ground state.", "r²SCAN can choose the wrong magnetic order, or give one to a crystal that really has none."], "caution": "The crystal's structure or ground state is in some doubt; see the notes after the results.", "values": {"highest_mode_slope_cm-1_per_GPa": 7.6, "highest_mode_gruneisen_parameter": 1.43, "least_gruneisen_parameter_of_modes_from_50_cm-1": 0.5, "modes": [{"frequency_cm-1": 73, "symmetry": "Eu", "allowed_in": "infrared", "gruneisen_parameter": 3.3, "slope_cm-1_per_GPa": 4.8, "kinetic_energy_and_motion": "Sr 52%, Sb 21%, Mn 17%"}, {"frequency_cm-1": 80, "symmetry": "Eg", "allowed_in": "Raman", "gruneisen_parameter": 0.5, "slope_cm-1_per_GPa": 0.9, "kinetic_energy_and_motion": "Sb 71%, Mn 18%"}, {"frequency_cm-1": 82, "symmetry": "A2u", "allowed_in": "infrared", "gruneisen_parameter": 2.4, "slope_cm-1_per_GPa": 4.0, "kinetic_energy_and_motion": "Sr 60%, Sb 27%"}, {"frequency_cm-1": 116, "symmetry": "Eg", "allowed_in": "Raman", "gruneisen_parameter": 1.6, "slope_cm-1_per_GPa": 3.8, "kinetic_energy_and_motion": "Sr 87%"}, {"frequency_cm-1": 128, "symmetry": "A1g", "allowed_in": "Raman", "gruneisen_parameter": 1.0, "slope_cm-1_per_GPa": 2.5, "kinetic_energy_and_motion": "Sb 70%, Sr 30%"}, {"frequency_cm-1": 156, "symmetry": "A1g", "allowed_in": "Raman", "gruneisen_parameter": 1.0, "slope_cm-1_per_GPa": 3.0, "kinetic_energy_and_motion": "Sr 70%, Sb 30%"}, {"frequency_cm-1": 163, "symmetry": "B1g", "allowed_in": "Raman", "gruneisen_parameter": 1.3, "slope_cm-1_per_GPa": 4.4, "kinetic_energy_and_motion": "Mn 100%"}, {"frequency_cm-1": 183, "symmetry": "Eu", "allowed_in": "infrared", "gruneisen_parameter": 1.14, "slope_cm-1_per_GPa": 4.2, "kinetic_energy_and_motion": "Mn 64%, Sb 36%"}, {"frequency_cm-1": 191, "symmetry": "Eg", "allowed_in": "Raman", "gruneisen_parameter": 1.3, "slope_cm-1_per_GPa": 5.0, "kinetic_energy_and_motion": "Mn 78%, Sb 22%"}, {"frequency_cm-1": 215, "symmetry": "Eu", "allowed_in": "infrared", "gruneisen_parameter": 2.02, "slope_cm-1_per_GPa": 8.8, "kinetic_energy_and_motion": "F 83%, Sr 17%; stretches Sr–F"}, {"frequency_cm-1": 216, "symmetry": "A2u", "allowed_in": "infrared", "gruneisen_parameter": 1.1, "slope_cm-1_per_GPa": 4.8, "kinetic_energy_and_motion": "Mn 62%, Sb 21%, F 16%"}, {"frequency_cm-1": 216, "symmetry": "B1g", "allowed_in": "Raman", "gruneisen_parameter": 1.4, "slope_cm-1_per_GPa": 6.1, "kinetic_energy_and_motion": "F 100%; stretches Sr–F"}, {"frequency_cm-1": 259, "symmetry": "A2u", "allowed_in": "infrared", "gruneisen_parameter": 1.06, "slope_cm-1_per_GPa": 5.6, "kinetic_energy_and_motion": "F 75%; stretches Sr–F"}, {"frequency_cm-1": 260, "symmetry": "Eg", "allowed_in": "Raman", "gruneisen_parameter": 1.43, "slope_cm-1_per_GPa": 7.6, "kinetic_energy_and_motion": "F 98%; stretches Sr–F"}], "bulk_modulus_GPa": 49, "percent_change_of_axes_for_1_percent_of_volume": {"a": 0.27, "c": 0.46}}, "structure": {"origin_choice": 2, "cell": {"a": 4.319, "c": 9.483}, "sites": [["Sr", "2c", 0.25, 0.25, 0.3639], ["Mn", "2a", 0.75, 0.25, 0], ["Sb", "2c", 0.25, 0.25, 0.8222], ["F", "2b", 0.75, 0.25, 0.5]], "relaxed_in": "r²SCAN", "starting_structure": "a calculated one from the Materials Project"}, "ground_state": {"method": "r²SCAN", "program": "dft", "energy_above_hull_meV_per_atom": 0, "magnetic_order": "antiferromagnetic"}, "notes_on_the_results": {"notes": ["A separate calculation of its harmonic spectrum, by frozen waves, found no imaginary mode at its own wavevectors.", "The remaining notes are on the crystal's structure and ground state.", "Without a U, the gap in r²SCAN of a compound with moments on an open d shell can be several times too narrow."]}, "run_times": {"this_property": ["r²SCAN relaxation in a fixed cell, 5 runs (8 atoms, 216 k-points, spin-polarised): from 9 s (2 steps) to 25 s (4 steps) on 16 vCPUs (AMD EPYC), summing to 74 s.", "r²SCAN finite-difference Γ-point phonons with their ground state, 3 runs (8 atoms, 128 k-points, spin-polarised): 65 to 86 s each on 16 vCPUs (AMD EPYC), summing to 3.8 min.", "Together these used 80 vCPU-minutes."]}}